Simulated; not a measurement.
{"formula": "Ti4O7", "space_group": "P1", "property": "a calculation that gave no result", "of": "a U for most anions' p and metals' d shells, and the gap", "method": {"name": "ACBN0, starting from the crystal as relaxed in r²SCAN+U (U = 1.4 eV on Ti)", "program": "Octopus 16.4", "in_general": "ACBN0 gives most anions' p shells and most metals' filled or filling d shells a U, from their Hartree–Fock energy, self-consistently in PBEsol without spin–orbit coupling. Its orbitals aren't orthogonalised, which can change gaps by 1 eV. A magnet starts from its ground state's order, and its orbitals' states aren't searched. On 67 crystals, four magnetic, our tests missed measured gaps by 0.5 eV on average, and by up to 2.4. Our own scripts read the gaps from them."}, "notes": ["Its times may leave out other runs that it had begun."], "structure": {"cell": {"a": 5.651, "b": 6.948, "c": 7.138, "alpha": 63.92, "beta": 71.25, "gamma": 75.47}, "sites": [["Ti", "1a", 0, 0, 0], ["Ti", "1a", 0.0019, 0.9982, 0.5052], ["Ti", "1a", 0.4323, 0.7323, 0.3201], ["Ti", "1a", 0.4498, 0.7482, 0.8139], ["Ti", "1a", 0.5157, 0.2787, 0.6556], ["Ti", "1a", 0.5365, 0.2651, 0.1543], ["Ti", "1a", 0.8978, 0.4734, 0.6713], ["Ti", "1a", 0.9143, 0.467, 0.1715], ["O", "1a", 0.0903, 0.701, 0.4903], ["O", "1a", 0.1259, 0.8873, 0.7602], ["O", "1a", 0.176, 0.2583, 0.7915], ["O", "1a", 0.2561, 0.4642, 0.0498], ["O", "1a", 0.3323, 0.8284, 0.0657], ["O", "1a", 0.3738, 0.0242, 0.3201], ["O", "1a", 0.5115, 0.4273, 0.3369], ["O", "1a", 0.5412, 0.5962, 0.6147], ["O", "1a", 0.6303, 0.9782, 0.6531], ["O", "1a", 0.6876, 0.2038, 0.8976], ["O", "1a", 0.7431, 0.5399, 0.9384], ["O", "1a", 0.802, 0.7434, 0.1792], ["O", "1a", 0.8828, 0.1532, 0.2176], ["O", "1a", 0.9146, 0.3208, 0.4752]], "relaxed_in": "r²SCAN+U (U = 1.4 eV on Ti)", "starting_structure": "a measured one from the Crystallography Open Database"}, "notes_on_the_results": {"notes": ["The calculation was stopped at our limit on time or memory, which doesn't show that ACBN0 fails here."]}, "run_times": {"this_calculation": ["Octopus, PBEsol ACBN0 self-consistent DFT+U ground state, unfinished (44 atoms, 2×2×2 k-mesh, 44×44×60 real-space grid, spin-polarised): 37 s on 60 vCPUs (Intel Xeon)."]}}